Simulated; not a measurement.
{"formula": "C4H4Li2O6", "space_group": "Cc", "property": "dielectric response", "method": {"name": "r²SCAN perturbation theory for the field, and r²SCAN+rVV10 finite displacements for the vibrations, at 0 K", "program": "dft"}, "notes": ["Any group that turns in the real crystal, and would add to the static permittivity, is held here in one orientation.", "The indices and the reflectance, at normal incidence, hold well below the gap and above the vibrations, and the polarisability is by Clausius and Mossotti's relation. A single permittivity is a mean over directions, and the single index and the reflectance follow from the mean electronic permittivity. The principal indices are listed lowest first, and the birefringence is their spread.", "Tensors have x along a and y in the plane of a and b, and a Born tensor is that of the atom at its site's listed position, with a row for each direction of the field. An element's sites are numbered in the structure's order.", "The listed frequencies are harmonic, at Γ and transverse, with each degenerate set given once. Stability away from Γ wasn't calculated.", "The static permittivity is for a cell that keeps its shape, so it leaves out any part from a piezoelectric strain.", "The remaining notes are on the crystal's structure and ground state.", "The gap in r²SCAN+rVV10 is typically 20 to 30% too narrow, by our tests."], "caution": "Some of these results are doubtful; see the notes after them.", "structure": {"cell": {"a": 9.644, "b": 5.346, "c": 11.136, "beta": 93.75}, "sites": [["Li", "4a", 0, 0.0352, 0], ["Li", "4a", 0.2178, 0.4008, 0.1416], ["H", "4a", 0.1855, 0.084, 0.7068], ["H", "4a", 0.2454, 0.278, 0.4254], ["H", "4a", 0.3162, 0.1074, 0.9201], ["H", "4a", 0.4119, 0.1742, 0.724], ["C", "4a", 0.0331, 0.4762, 0.4408], ["C", "4a", 0.379, 0.0145, 0.2484], ["C", "4a", 0.3874, 0.0341, 0.3875], ["C", "4a", 0.4773, 0.2034, 0.1978], ["O", "4a", 0.0771, 0.2564, 0.4284], ["O", "4a", 0.1003, 0.3506, 0.9946], ["O", "4a", 0.1056, 0.341, 0.7152], ["O", "4a", 0.2436, 0.0694, 0.2016], ["O", "4a", 0.3484, 0.2757, 0.4234], ["O", "4a", 0.4257, 0.392, 0.1439]], "relaxed_in": "r²SCAN+rVV10", "starting_structure": "a measured one from the Crystallography Open Database"}, "values": {"static_permittivity": 4.12, "electronic_permittivity": 2.43, "ionic_permittivity": 1.68, "refractive_index": 1.56, "principal_refractive_indices": [1.5, 1.566, 1.612], "birefringence": 0.112, "reflectance_below_the_gap": 0.048, "electronic_polarisability_Å3_per_formula_unit": 11.1, "static_permittivity_tensor": [[4.44, 0, 0.09], [0, 3.95, 0], [0.09, 0, 3.96]], "electronic_permittivity_tensor": [[2.56, 0, 0.1], [0, 2.45, 0], [0.1, 0, 2.28]], "born_charges_e": [{"site": "Li1", "mean": 1.08, "tensor": [[0.85, -0.09, 0.05], [-0.05, 1.35, -0.05], [-0.04, -0.16, 1.05]]}, {"site": "Li2", "mean": 1.1, "tensor": [[1.2, -0.24, 0.06], [-0.28, 1.04, -0.02], [0.15, -0.06, 1.06]]}, {"site": "H1", "mean": 0.76, "tensor": [[0.94, -1.0, -0.03], [-0.54, 1.01, -0.09], [0.04, -0.11, 0.32]]}, {"site": "H2", "mean": 0.72, "tensor": [[1.57, -0.07, -0.12], [-0.49, 0.24, 0], [-0.15, -0.01, 0.35]]}, {"site": "H3", "mean": 0.02, "tensor": [[0.07, -0.05, 0.08], [0.03, -0.06, -0.04], [0.02, -0.01, 0.04]]}, {"site": "H4", "mean": 0.03, "tensor": [[-0.03, -0.07, -0.01], [-0.01, 0.07, 0.04], [0, 0.01, 0.06]]}, {"site": "C1", "mean": 1.59, "tensor": [[1.41, -0.32, 0.46], [-0.14, 2.42, 0.47], [0.8, 0.45, 0.95]]}, {"site": "C2", "mean": 0.47, "tensor": [[0.98, -0.14, 0.65], [-0.09, 0.04, 0.13], [0.49, 0.18, 0.41]]}, {"site": "C3", "mean": 0.4, "tensor": [[0.04, -0.41, -0.61], [-0.28, 0.83, 0.2], [-0.32, 0.3, 0.32]]}, {"site": "C4", "mean": 1.51, "tensor": [[2.25, -0.48, 0.31], [-0.29, 1.46, -0.71], [0.1, -1.05, 0.83]]}, {"site": "O1", "mean": -1.39, "tensor": [[-1.48, 0.35, 0.01], [0.66, -1.96, -0.02], [-0.01, -0.07, -0.72]]}, {"site": "O2", "mean": -1.31, "tensor": [[-1.15, 0.18, -0.31], [0.45, -1.62, 0.44], [-0.56, 0.49, -1.15]]}, {"site": "O3", "mean": -1.38, "tensor": [[-2.25, 0.23, -0.07], [-0.13, -1.14, -0.09], [-0.13, -0.14, -0.75]]}, {"site": "O4", "mean": -1.21, "tensor": [[-1.77, -0.44, -0.34], [-0.25, -0.98, -0.04], [-0.4, 0.05, -0.87]]}, {"site": "O5", "mean": -1.13, "tensor": [[-1.42, 0.39, 0.16], [0.53, -1.14, -0.23], [0.14, -0.32, -0.82]]}, {"site": "O6", "mean": -1.28, "tensor": [[-1.19, 0.53, -0.3], [0.22, -1.57, 0.45], [-0.13, 0.75, -1.09]]}], "infrared_active_frequencies_cm-1": [53, 61, 78, 92, 97, 99, 132, 146, 147, 178, 185, 202, 207, 232, 233, 234, 235, 250, 263, 302, 305, 341, 346, 357, 358, 389, 405, 405, 419, 419, 433, 472, 473, 490, 495, 509, 524, 544, 545, 575, 578, 592, 598, 654, 659, 704, 706, 774, 779, 799, 812, 840, 850, 863, 871, 896, 897, 976, 978, 1015, 1016, 1101, 1102, 1109, 1112, 1226, 1226, 1280, 1280, 1315, 1318, 1339, 1342, 1414, 1430, 1446, 1449, 1502, 1502, 1520, 1521, 1591, 1601, 1612, 1612, 2996, 2996, 3016, 3016, 3046, 3046, 3101, 3101], "permittivity_that_each_adds": [0.07, 0.0, 0.02, 0.01, 0.01, 0.0, 0.01, 0.02, 0.0, 0.0, 0.04, 0.02, 0.08, 0.05, 0.02, 0.02, 0.1, 0.01, 0.03, 0.03, 0.02, 0.0, 0.0, 0.0, 0.08, 0.11, 0.01, 0.0, 0.04, 0.05, 0.02, 0.04, 0.07, 0.04, 0.0, 0.01, 0.05, 0.04, 0.05, 0.07, 0.0, 0.01, 0.03, 0.0, 0.01, 0.0, 0.0, 0.0, 0.01, 0.04, 0.01, 0.0, 0.0, 0.0, 0.0, 0.0, 0.0, 0.0, 0.0, 0.0, 0.0, 0.0, 0.01, 0.03, 0.0, 0.0, 0.0, 0.0, 0.0, 0.01, 0.0, 0.0, 0.0, 0.02, 0.0, 0.01, 0.01, 0.0, 0.0, 0.0, 0.0, 0.02, 0.0, 0.05, 0.02, 0.0, 0.0, 0.0, 0.01, 0.01, 0.01, 0.0, 0.03], "other_optical_frequencies_cm-1": [], "highest_polar_longitudinal_frequency_cm-1": 3181}, "ground_state": {"method": "r²SCAN+rVV10", "program": "dft", "energy_above_hull_meV_per_atom": 128, "magnetic_order": "none"}, "notes_on_the_results": {"notes": ["Of the 1.68 that the ions add to the mean permittivity, 0.11 comes from the vibration at 389 cm⁻¹ (kinetic energy 61% Li and 30% O). The lowest vibration that adds 0.1 or more is at 235 cm⁻¹ (79% O and 11% C), and adds 0.10. The polar vibrations' mean frequency, weighted by what each adds and taken over inverse squares, is 282 cm⁻¹. That leaves out those under 78 cm⁻¹, which together add only 0.07.", "The lowest optical vibration's kinetic energy is 68% O and 21% C, and the highest one's 93% H.", "A proton lies in a short hydrogen bond, which harmonic vibrations describe poorly."], "on_the_method": {"known_error": "In our tests against measurements, in r²SCAN, electronic permittivities of main-group and closed-shell compounds were typically 4% too high (65 crystals), and static ones under 20 were 4% off (85, mostly measured at room temperature), but no tested crystal was molecular or hydrogen-bonded."}}, "run_times": {"this_property": ["r²SCAN+rVV10 finite-difference Γ-point phonons with their ground state (32 atoms, 30 k-points): 4.4 min on 16 vCPUs (AMD EPYC).", "r²SCAN DFPT permittivity and Born charges with their ground state (32 atoms, 30 k-points, further k-points of its own for the field's response): 12 s on 16 vCPUs (AMD EPYC).", "Together these used 73 vCPU-minutes."]}}